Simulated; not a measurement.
{"formula": "Be4B", "space_group": "P4/nmm", "property": "the elastic constants, and the bulk, shear and Young's moduli, in a hybrid", "method": {"name": "small strains in a hybrid, starting from the crystal as relaxed in PBE0", "program": "dft", "run_in": "PBE0", "as_run": ["The DFT code strained the relaxed crystal in PBE0. Its stresses are corrected for a coarse k-mesh by runs of r²SCAN. r²SCAN has next to no gap there, so a second coarse mesh checks that correction. With unscreened exchange a metal's shear constants may be further off."], "in_general": "The crystal is strained slightly along each independent direction, in the hybrid that relaxed it and its own magnetic order. Each cell's atoms are relaxed on a coarse k-mesh, and r²SCAN's change of stress on a fine one corrects for that, except in a magnetic or correlated insulator, or where a strain nearly closes r²SCAN's gap. The moduli are Hill's means at 0 K. The DFT code relaxes the crystal and each strained cell's atoms, and gives the stresses. Our own scripts combine them and fit the constants.", "caveats": ["Those differ slightly, which adds to the error of any difference between the runs, and can by itself fail a check."]}, "caution": "Some of these results are doubtful; see the notes after them.", "values": {"bulk_modulus_in_GPa": 142, "shear_modulus_in_GPa": 157, "Young's_modulus_in_GPa": 344}, "structure": {"origin_choice": 2, "cell": {"a": 3.338, "c": 7.005}, "sites": [["Be", "2a", 0.75, 0.25, 0], ["Be", "2c", 0.25, 0.25, 0.4785], ["Be", "4f", 0.75, 0.25, 0.3033], ["B", "2c", 0.25, 0.25, 0.1696]], "relaxed_in": "PBE0", "starting_structure": "a measured one from the Crystallography Open Database"}, "notes_on_the_results": {"notes": ["The DFT code strained the relaxed crystal in PBE0. Its stresses are corrected for a coarse k-mesh by runs of r²SCAN. r²SCAN has next to no gap there, so a second coarse mesh checks that correction. With unscreened exchange a metal's shear constants may be further off.", "Elastic constants in GPa (atoms relaxed under strains of about 2%, x along a and y in the plane of a and b): C₁₁ = 391, C₁₂ = −12.5, C₁₃ = 54.1, C₃₃ = 306, C₄₄ = 179, C₆₆ = 115.", "A polycrystal, by Hill's mean: bulk modulus 142 GPa, shear modulus 157 GPa, Young's modulus 344 GPa, Poisson's ratio 0.10.", "With 216 k-points on the coarse mesh in place of 144, the bulk and shear moduli are 142 and 168 GPa, and single strains' stiffnesses move by up to 15%.", "Held at PBE0's lattice and not its own, and with its atoms relaxed, r²SCAN gives a bulk modulus of 143 GPa and a shear modulus of 162 GPa."], "on_the_method": {"caveats": ["With 216 k-points on the coarse mesh in place of 144, the bulk and shear moduli are 142 and 168 GPa, and single strains' stiffnesses move by up to 15%."]}}, "run_times": {"this_calculation": ["r²SCAN relaxation in a fixed cell for the elastic constants, 5 runs (10 atoms, 2,312 k-points): from 9 s (4 steps) to 18 s (5 steps) on 16 vCPUs (AMD EPYC), summing to 66 s.", "PBE0 relaxation in a fixed cell for the elastic constants, 4 runs (10 atoms, 144 k-points): from 42 s (5 steps) to 94 s (4 steps) on 16 vCPUs, summing to 4.5 min.", "r²SCAN single point for the elastic constants, 8 runs (10 atoms): from 6 s (144 k-points) to 7 s (216 k-points) on 4 vCPUs (Intel Xeon), summing to 53 s.", "r²SCAN single point for the elastic constants, 4 runs (10 atoms, 2,312 k-points): 3 to 5 s each on 16 vCPUs, summing to 15 s.", "PBE0 single point for the elastic constants, 4 runs (10 atoms, 216 k-points): 10 to 37 s each on 16 vCPUs, summing to 97 s.", "Together these used 2.0 vCPU-hours."]}}